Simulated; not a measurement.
{"formula": "Fe2CuGe2", "space_group": "Pmma", "property": "Raman spectrum", "method": {"name": "harmonic modes at Γ, from force constants by displacements in r²SCAN", "program": "The DFT code, with our own scripts for the modes and their symmetries", "known_error": "In our tests on 8 metals, half of 23 measured Raman lines were met within 2.1%, but three were 13 to 15% off."}, "notes": ["Only a few kinds of bond are examined in naming a mode's motion, so it may also stretch others.", "The lines' areas aren't calculated.", "Scattering by magnons is left out.", "The k-points can move a metal's low modes far: in our tests a denser mesh raised one by half in one metal, and made a large imaginary one real in another.", "The remaining notes are on the crystal's structure and ground state.", "r²SCAN puts the magnetic metals Cr, Fe and Co too low in energy beside many of their compounds, so one that has been made can seem unstable, most of all where that element is among its competing phases.", "r²SCAN can give a metal moments that are too large, or that the real one lacks, and can choose the wrong order."], "caution": "Some of these results are doubtful; see the notes after them.", "values": {"lines_allowed_by_symmetry": 9, "strongest_line_cm-1": null, "strongest_line_percent_of_area": null, "strongest_line_efficiency_1e-9_per_cm_per_sr": null, "total_efficiency_1e-9_per_cm_per_sr": null, "lines": [{"frequency_cm-1": 108, "symmetry": "B3g", "kinetic_energy_and_motion": "Ge 100%"}, {"frequency_cm-1": 109, "symmetry": "B2g", "kinetic_energy_and_motion": "Ge 61%, Fe 39%"}, {"frequency_cm-1": 137, "symmetry": "Ag", "kinetic_energy_and_motion": "Ge 89%"}, {"frequency_cm-1": 142, "symmetry": "B2g", "kinetic_energy_and_motion": "Ge 86%"}, {"frequency_cm-1": 170, "symmetry": "B3g", "kinetic_energy_and_motion": "Ge 53%, Fe 47%"}, {"frequency_cm-1": 200, "symmetry": "Ag", "kinetic_energy_and_motion": "Ge 77%, Fe 23%"}, {"frequency_cm-1": 256, "symmetry": "B2g", "kinetic_energy_and_motion": "Ge 52%, Fe 48%; stretches Fe–Ge"}, {"frequency_cm-1": 258, "symmetry": "B3g", "kinetic_energy_and_motion": "Fe 53%, Ge 47%; stretches Fe–Ge"}, {"frequency_cm-1": 277, "symmetry": "Ag", "kinetic_energy_and_motion": "Fe 66%, Ge 34%; stretches Fe–Ge"}], "optical_modes_by_where_symmetry_allows_them": {"Raman": "3Ag + 3B2g + 3B3g", "infrared": "6B1u + 4B2u + 6B3u", "neither Raman nor infrared": "2Au"}}, "structure": {"cell": {"a": 4.918, "b": 3.97, "c": 6.92}, "sites": [["Fe", "2a", 0, 0, 0], ["Fe", "2e", 0.25, 0, 0.3447], ["Cu", "2d", 0, 0.5, 0.5], ["Ge", "2e", 0.25, 0, 0.6913], ["Ge", "2f", 0.25, 0.5, 0.1356]], "relaxed_in": "r²SCAN", "starting_structure": "a measured one from the Crystallography Open Database"}, "ground_state": {"method": "r²SCAN", "program": "dft", "energy_above_hull_meV_per_atom": 52, "magnetic_order": "antiferromagnetic"}, "notes_on_the_results": {"notes": ["In r²SCAN the crystal has no gap, so any laser would be in resonance.", "A separate calculation of its harmonic spectrum, by frozen waves, found no imaginary mode at its own wavevectors.", "The remaining notes are on the crystal's structure and ground state.", "Against the structure on which the magnetic orders were first compared, the lowest one's relaxation strains the crystal by up to 2.6% and shifts atoms by up to 0.12 Å."]}, "run_times": {"this_property": ["r²SCAN finite-difference Γ-point phonons with their ground state (20 atoms, 320 k-points, spin-polarised): 51 min on 16 vCPUs (AMD EPYC)."]}}